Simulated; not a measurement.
{"formula": "K4CeY3S8", "space_group": "R-3m", "property": "band gap", "method": {"name": "HSE06, without phonons or spin–orbit coupling", "program": "dft", "known_error": "We have no test on such magnets, and in our tests on 44 magnetic insulators of 3d metals HSE06 missed the measured gap by 0.7 eV on average."}, "notes": ["Whether the gap is direct is left open, since the calculated cell is nearly 4 copies of a smaller one, whose bands it folds together.", "The remaining notes are on the crystal's structure and ground state.", "r²SCAN leaves the 4f electron of trivalent Ce at the Fermi level, which can make an insulator a metal. A partly filled 4f shell has several states in r²SCAN, and a calculation can end in one that is up to 0.1 eV per atom above the lowest.", "r²SCAN+rVV10 can choose the wrong magnetic order, or give one to a crystal that really has none."], "caution": "The crystal's structure or ground state is in some doubt; see the notes after the results.", "values": {"band_gap_eV": 2.84, "gap_type": null, "least_direct_gap_eV": null}, "structure": {"cell": {"a": 8.149, "c": 21.798}, "sites": [["K", "3a", 0, 0, 0], ["K", "9e", 0.5, 0, 0], ["Ce", "3b", 0, 0, 0.5], ["Y", "9d", 0.5, 0, 0.5], ["S", "6c", 0, 0, 0.2346], ["S", "18h", 0.1624, 0.8376, 0.0979]], "relaxed_in": "r²SCAN+rVV10", "starting_structure": "a calculated one from the Alexandria database"}, "ground_state": {"method": "r²SCAN+rVV10", "program": "dft", "energy_above_hull_meV_per_atom": 5, "band_gap_eV": 0.68, "magnetic_order": "ferromagnetic", "kind_of_order_is_decided_in_this_method": false}, "notes_on_the_results": {"notes": ["The remaining notes are on the crystal's structure and ground state.", "The magnetic order is undecided, since the lowest states are too close to rank with confidence. The spins lie 8.1 Å or more apart and hardly couple, so they would be paramagnetic at all but the lowest temperatures."]}, "run_times": {"this_property": ["HSE06 single point with band energies (16 atoms, 16 k-points, bands at 4 k-points, spin-polarised): 3.0 min on 16 vCPUs (Intel Xeon)."]}}